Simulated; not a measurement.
{"formula": "Ba2AsI", "space_group": "R-3m", "property": "effective masses", "method": {"name": "r²SCAN+rVV10 without spin–orbit coupling or phonons, as the bare bands' conductivity masses, averaged over each edge's carriers at 300 K", "program": "The DFT code and BoltzTraP2 26.3.1", "known_error": "We have no test on bands as narrow as its holes', whose masses depend strongly on the functional, and whose real carriers often hop as small polarons, while in our tests the electrons' masses of 12 semiconductors were 8% off HSE06's."}, "notes": ["A carrier's mass is the harmonic mean over directions.", "The distance to the next band is the least at one k-point, among the states within 0.1 eV of the edge.", "Spin–orbit coupling on its heavy atoms can change the masses markedly.", "Coordinates of k are in the reciprocal axes of the conventional cell.", "The remaining notes are on the crystal's structure and ground state.", "The gap in r²SCAN+rVV10 is typically 20 to 30% too narrow, by our tests."], "structure": {"cell": {"a": 4.811, "c": 24.691}, "sites": [["Ba", "6c", 0, 0, 0.2648], ["As", "3a", 0, 0, 0], ["I", "3b", 0, 0, 0.5]], "relaxed_in": "r²SCAN+rVV10", "starting_structure": "a calculated one, made by putting other elements into a structure from the Materials Project or the Crystallography Open Database and relaxing it with the learned potential PET-OMat"}, "values": {"electron_mass_mₑ": 0.44, "electron_masses_by_direction_mₑ": {"in the ab plane": 0.44, "along c": 0.45}, "electron_density_of_states_mass_mₑ": 1.1, "effective_density_of_conduction_states_at_300_K_per_cm3": 2.8e+19, "conduction_bottom_at": "zone-boundary point k = (0, 0.5, 1)", "distance_to_the_next_conduction_band_eV": 1.83, "hole_mass_mₑ": 3.9, "hole_masses_by_direction_mₑ": {"in the ab plane": 3.1, "along c": 8.1}, "hole_density_of_states_mass_mₑ": 8.4, "effective_density_of_valence_states_at_300_K_per_cm3": 6.1e+20, "valence_top_at": "zone-boundary point k = (0, 0.5, 1)", "distance_to_the_next_valence_band_eV": 0.0}, "ground_state": {"method": "r²SCAN+rVV10", "program": "dft", "energy_above_hull_meV_per_atom": 0, "magnetic_order": "none"}, "run_times": {"this_property": ["r²SCAN+rVV10 single point with band energies, 2 runs (4 atoms, 64 k-points): 4 s (bands at 106 k-points) and 6 s (bands at 48 k-points) on 4 vCPUs (AMD EPYC).", "r²SCAN+rVV10 single point with band energies, 4 runs (4 atoms, 64 k-points): from 8 s (bands at 267 k-points) to 11 s (bands at 320 k-points) on 16 vCPUs (AMD EPYC), summing to 37 s.", "BoltzTraP2, band interpolation and Boltzmann transport (4 atoms, 4 bands, 649 irreducible k-points): 25 s on 4 vCPUs (Intel Xeon).", "Together these used 12 vCPU-minutes."]}}